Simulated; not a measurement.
{"formula": "NiPdF6", "space_group": "Fm-3m", "property": "effective masses", "method": {"name": "r²SCAN+U without spin–orbit coupling or phonons, as the bare bands' conductivity masses, averaged over each edge's carriers at 300 K", "program": "The DFT code and BoltzTraP2 26.3.1"}, "notes": ["The distance to the next band is the least at one k-point, among the states within 0.1 eV of the edge.", "The masses are averaged over magnetic domains.", "The moments are held in their order, which a real crystal may have lost at 300 K. Another order, even of nearly the same energy, can halve or double a heavy mass.", "These masses can depend strongly on the U, and with the same U two codes differed by a quarter in one of our tests. Real carriers in such a crystal may hop as small polarons, which are left out.", "The remaining notes are on the crystal's structure and ground state.", "In our tests on five chlorides and bromides, the gap in r²SCAN with a U was up to 1.5 eV too narrow. We have tested no fluoride, whose gap may be several eV too narrow.", "r²SCAN+U can choose the wrong magnetic order, or give one to a crystal that really has none."], "caution": "Some of these results are doubtful; see the notes after them.", "structure": {"cell": {"a": 7.767}, "sites": [["Ni", "4a", 0, 0, 0], ["Pd", "4b", 0.5, 0.5, 0.5], ["F", "24e", 0.2537, 0, 0]], "relaxed_in": "r²SCAN+U (U = 2.4 eV on Ni)", "starting_structure": "a calculated one from the Alexandria database"}, "values": {"electron_mass_mₑ": 1.3, "electron_density_of_states_mass_mₑ": 2.6, "effective_density_of_conduction_states_at_300_K_per_cm3": 1.1e+20, "distance_to_the_next_conduction_band_of_its_spin_eV": 0.45, "hole_mass_mₑ": 12, "hole_density_of_states_mass_mₑ": 30, "effective_density_of_valence_states_at_300_K_per_cm3": 4.1e+21, "distance_to_the_next_valence_band_of_its_spin_eV": 0.0}, "ground_state": {"method": "r²SCAN+U", "program": "dft", "energy_above_hull_meV_per_atom": 91, "magnetic_order": "antiferromagnetic"}, "notes_on_the_results": {"notes": ["Three bands of one spin meet at the valence top, to within 5 meV.", "The gap of these bands, 1.66 eV, is well under HSE06's, 2.90, but HSE06 can overstate the gaps of such compounds, so either may be the nearer.", "The magnetic cell is twice as large as the crystal's primitive cell. That folds the bands, so the next band can be the same one, brought from another wavevector.", "The remaining notes are on the crystal's structure and ground state.", "The crystal lies 91 meV per atom above another structure of this formula, one built by analogy with a form of NiPtF₆, in space group R-3."], "on_the_method": {"known_error": "We have no test on magnets or on bands as narrow as its holes', whose masses depend strongly on the functional and the U, and whose real carriers often hop as small polarons."}}, "run_times": {"this_property": ["r²SCAN+U single point with band energies, 5 runs (16 atoms, 196 k-points, spin-polarised): from 14 s (bands at 35 k-points) to 53 s (bands at 320 k-points) on 16 vCPUs (AMD EPYC), summing to 2.6 min.", "BoltzTraP2, band interpolation and Boltzmann transport (16 atoms, 22 bands, 473 irreducible k-points): 8 s on 4 vCPUs (AMD EPYC).", "Together these used 42 vCPU-minutes."]}}